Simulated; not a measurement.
{"material": "amorphous Ge₂₄Te₄₄S₃₂", "nominal_atomic_percent": {"Ge": 24.0, "S": 32.0, "Te": 44.0}, "how_its_cells_were_made": "A learned potential (a NEP) cooled 6 melts of about 100 atoms (starting temperature 1200 K) at 0.7 K/ps, under 0.3 GPa, and another, PET-MAD, annealed them. VASP, in r²SCAN+rVV10 without spin, then relaxed each glass's atoms and volume at 0 K. The melts were cooled under a load, which was chosen to bring six trial glasses near their measured densities. So fast a quench leaves more disorder than a real glass has, and the composition may really crystallise or unmix.", "caution": "Some of these results are doubtful; see the notes after them.", "cell": "Number 4 of 6. One cell's values scatter about the glass's.", "atoms_in_the_cell": {"Ge": 24, "S": 32, "Te": 44}, "structure": {"method": "A learned potential's quench, last relaxed in r²SCAN+rVV10 by our DFT code.", "cubic_cell_side_angstrom": 14.787, "positions_angstrom": {"Ge": [[1.16, 3.85, 3.35], [1.27, 12.17, 3.93], [1.43, 0.44, 2.34], [14.12, 1.06, 14.47], [4.92, 5.36, 11.63], [4.14, 1.98, 11.09], [11.2, 2.97, 9.79], [12.39, 11.59, 9.97], [4.34, 8.42, 8.37], [9.15, 11.46, 8.41], [6.86, 1.23, 4.81], [9.34, 2.7, 3.21], [12.04, 13.33, 13.14], [0.88, 4.19, 14.59], [2.06, 12.03, 1.03], [7.7, 0.28, 1.42], [9.48, 12.09, 0.49], [10.23, 14.31, 10.19], [2.43, 0.02, 8.25], [5.34, 1.68, 7.39], [0.9, 12.32, 7.46], [12.77, 3.36, 12.28], [8.16, 9.62, 14.23], [3.47, 6.76, 0.04]], "S": [[2.49, 14.24, 0.65], [2.62, 2.3, 2.64], [3.12, 1.93, 7.34], [14.14, 14.04, 13.16], [6.14, 3.1, 5.84], [8.17, 12.99, 2.06], [11.48, 13.06, 0.51], [10.77, 10.19, 9.26], [10.73, 4.06, 11.69], [5.99, 0.9, 2.74], [12.05, 13.62, 9.15], [9.06, 1.09, 4.79], [0.29, 14.49, 7.69], [13.2, 2.15, 10.42], [14.49, 4.34, 1.71], [6.09, 14.6, 6.37], [0.07, 11.8, 2.06], [10.49, 14.75, 12.36], [8.52, 11.7, 13.3], [12.1, 11.33, 12.2], [12.32, 2.3, 14.2], [1.46, 14.36, 4.37], [9.45, 1.64, 1.24], [0.08, 11.31, 5.63], [3.22, 3.99, 11.02], [3.08, 4.54, 0.09], [14.05, 0.67, 1.86], [7.65, 4.12, 3.06], [9.73, 1.41, 9.14], [9.54, 9.98, 1.23], [8.45, 13.02, 9.88], [1.17, 2.11, 13.78]], "Te": [[0.19, 11.11, 9.71], [7.05, 9.89, 8.15], [2.09, 6.79, 8.28], [5.45, 11.66, 10.81], [5.71, 7.09, 1.34], [4.89, 1.98, 13.77], [3.46, 12.65, 7.22], [9.51, 12.41, 6.02], [12.95, 7.45, 9.65], [5.71, 9.68, 0.36], [12.75, 1.73, 5.05], [10.75, 6.68, 0.23], [3.18, 10.22, 10.1], [1.58, 7.89, 1.46], [3.68, 7.56, 12.35], [9.12, 7.58, 12.89], [11.51, 3.93, 3.83], [6.38, 1.91, 9.77], [2.34, 0.17, 10.85], [2.2, 11.01, 13.42], [14.32, 5.4, 12.72], [14.77, 3.41, 5.66], [12.35, 8.93, 0.24], [10.26, 8.39, 6.0], [7.94, 8.8, 4.13], [6.56, 4.12, 13.26], [6.05, 7.22, 5.46], [4.61, 12.49, 13.37], [10.37, 6.66, 9.18], [3.47, 5.23, 6.52], [6.89, 8.55, 10.75], [4.16, 9.34, 5.83], [11.81, 9.8, 4.16], [2.66, 5.97, 3.88], [13.36, 7.71, 3.21], [6.99, 11.33, 5.41], [0.07, 8.62, 13.97], [6.72, 5.88, 9.8], [10.91, 4.46, 7.68], [8.81, 5.92, 4.35], [3.57, 11.28, 3.04], [6.98, 0.17, 13.66], [13.07, 8.79, 7.17], [0.18, 7.43, 5.59]]}}, "density": {"method": "The volume that VASP's r²SCAN+rVV10 gave after the learned potential's quench.", "known_error": "It was about 4% under the measured density in 32 chalcogenide glasses and films.", "g_per_cm3": 4.31}, "thermal_conductivity": {"method": "Calculated by the harmonic theory of Allen and Feldman, in r²SCAN+rVV10 without spin, by our plane-wave PAW DFT code. That relaxed the cell's atoms again at its volume, to 0.003 eV/Å, and found its force constants by perturbation theory, at 300 eV and Γ. They were interpolated to 4×4×4 wavevectors, with the long-ranged forces of the Born charges. A mode's diffusivity sums its couplings to the others by the heat flux, and we gave that sum's delta function a Gaussian's standard deviation of 0.42 meV, which is four spacings of the lower half of the modes. The modes have Bose–Einstein statistics, and the structure is frozen at every temperature. Anharmonicity, the long free paths of sound waves, any electrons' heat and a film's interfaces are left out.", "known_error": "It usually reads low, and it failed its check on changes. For about 35 chalcogenide glasses and films at room temperature, it gave a median of about 0.75 of the measured value, and 0.6 to 1.15 for eight in ten. Most bulk selenides read about 0.7, as did Ge₂Sb₂Te₅, the best-measured film, while one laboratory's films and two Te-rich glasses mostly read high. It followed the changes among bulk Ge–Ga–Se glasses, but among like tellurides it did worse than assuming none. Other temperatures are unchecked, and many such glasses soften or crystallise below 600 K.", "at_300_k_w_per_m_k": 0.138, "along_x_y_and_z_at_300_k_w_per_m_k": [0.131, 0.142, 0.143], "by_temperature_w_per_m_k": {"100 K": 0.125, "150 K": 0.132, "200 K": 0.136, "250 K": 0.137, "300 K": 0.138, "400 K": 0.14, "500 K": 0.14, "600 K": 0.141}}, "dielectric_response": {"method": "Perturbation theory in r²SCAN+rVV10 by our DFT code, on one shifted k-point, with the ions' part from the harmonic modes at Γ. One soft mode can dominate that part in a cell.", "known_error": "These weren't checked against measurements, and defect levels in a quenched cell's gap can inflate them. In 99 chalcogenide cells the electronic constant was a median 6% above that of a method in VASP, and the static one 9%. In this cell, the program warned that the k-points may be too few for this response.", "electronic_dielectric_constant": 9.75, "static_dielectric_constant": 16.5, "mean_born_charges_e": {"Ge": 2.67, "S": -1.73, "Te": -0.2}}, "notes_on_the_results": {"caution": ["Some or all of this glass's cells have partly unmixed, into domains about as wide as a cell. So the values can depend on the cell's size, and needn't be a uniform glass's. "]}, "run_times": ["r²SCAN+rVV10 relaxation, perturbation theory with a field and Allen–Feldman sums in our DFT code (100 atoms): 903 s on 16 vCPUs (AMD EPYC)."]}